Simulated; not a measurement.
{"formula": "AgSbF6", "space_group": "Ia-3", "property": "point defect", "of": {"defect": "O on F's site"}, "method": {"name": "r²SCAN supercell at one k-point, searched from several starting structures in PBEsol, relaxed in VASP, given its energies by single points in our DFT code, corrected for its size, and set against HSE06's band edges", "program": "VASP 6.6.1 for the supercells' structures, with our DFT code for their energies, our DFT code for the band edges and the permittivity, and pydefect 0.10.1 for the correction", "known_error": "Twenty-four acceptors' levels were 0.26 eV from measured ones on average, and mostly too deep, and localised holes were up to 0.8 eV too deep; formation energies were 0.5 eV off for Schottky and Frenkel pairs, nearly all in halides, and a like calculation of neutral oxygen vacancies was 0.8 eV off. All those tests but the oxygen vacancies' had VASP's energies for the supercells, and not our DFT code's. The cells weren't relaxed again in our DFT code, which would usually change the energies only slightly. A capture's relaxation and emission peak are more sensitive to that."}, "notes": ["The remaining notes are on the crystal's structure and ground state.", "r²SCAN puts Cu's and Ag's filled d levels too high, so such a compound's gap is typically 1 to 2 eV too narrow, and can close.", "With spin–orbit coupling a gap in r²SCAN is usually too narrow, so it needn't be nearer the real one than the gap without."], "caution": "Some of these results are doubtful; see the notes after them.", "values": {"host_band_gap_eV": 3.73, "stable_charges": [0, -1], "further_charges_may_be_stable": true, "transition_levels": [{"charges": "0/-1", "above_valence_band_eV": 2.34, "below_conduction_band_eV": 1.39, "kind": "hole localised at the defect"}], "formation_energy_with_fermi_level_at_valence_band_top_eV": {"0": 1.1, "-1": 3.44}, "formation_energy_with_fermi_level_in_mid_gap_eV": 1.1, "growth_for_these_energies": {"favours_the_defect": "most", "chemical_potentials_from_elements_at_0_K_eV": {"O": -1.1, "F": -2.56}, "in_equilibrium_with": ["O₂ gas at 1000 K and 1 bar", "solid AgSbO₃ from the Materials Project"]}, "unpaired_electrons": {"0": 1, "-1": 0}, "capture_of_a_carrier": {"charge_before": 0, "captures": "electron", "zero_phonon_line_eV": 1.39, "relaxation_energy_eV": 0.89, "mean_phonon_energy_meV": 55, "huang_rhys_factor": null, "classical_barrier_to_nonradiative_capture_eV": 0.07, "emission_peak_if_radiative_eV": null, "emission_width_at_300_K_eV": null}}, "structure": {"cell": {"a": 9.72}, "sites": [["Ag", "8a", 0, 0, 0], ["Sb", "8b", 0.25, 0.25, 0.25], ["F", "48e", 0.1039, 0.1361, 0.3118]], "relaxed_in": "r²SCAN", "starting_structure": "a measured one from the Crystallography Open Database"}, "ground_state": {"method": "r²SCAN", "program": "our DFT code", "energy_above_hull_meV_per_atom": 0, "magnetic_order": "none"}, "notes_on_the_results": {"notes": ["Charges from +1 to −1 were calculated, in a supercell of 64 atoms whose images lie 9.7 Å apart. There, at one mean-value k-point, away from Γ, VASP relaxed ten defect structures with PBEsol, and then, with r²SCAN, the best at each charge that the defect held. A relaxation stops, often at its first step in the second functional, once it is predicted to gain under 4 meV more in the first or 8 meV in the second, and that gain is counted. One that runs out of steps may have up to 50 meV left. The size correction (after Kumagai and Oba) uses a static permittivity taken as 10.2. In our DFT code's perturbation theory with r²SCAN a polar vibration is too near zero in frequency to fix the permittivity, and that vibration is taken as real and very soft.", "Aligned by the mean electrostatic potential, HSE06's valence-band top lies 1.08 eV below r²SCAN's, and its conduction-band bottom 0.55 eV above r²SCAN's, whose gap is 2.10 eV with the supercell's settings. These values leave out spin–orbit coupling, which narrows the ground state's gap by 0.15 eV. Unless it is said below, a deep level stays put while those edges move, so its depth changes by that edge's shift.", "The formation energies and levels are from single points in our DFT code with r²SCAN, at the same k-point, on the structures that VASP relaxed: the perfect cell's and the defect's at charges of +1, 0 and −1, and also as the trapped hole distorts it. The elements' energies are our DFT code's too, as the chemical potentials are. The structures, the spins, the orbitals that decide which states count and the relaxation that follows a capture are VASP's. So are r²SCAN's own gap and band edges above, and the energy by which the perfect crystal traps a carrier, which therefore compares only roughly with the energies here.", "At the level (0/−1) the hole is localised on and around one Ag (one with 3 F and 1 O neighbours). Its energy is taken from the orbital that it empties, in the distorted cell with that orbital filled, since r²SCAN would spread it out, and moves with the valence-band top from r²SCAN to HSE06. It isn't known whether the defect can turn positive, since no starting structure put a second hole into the first one's distortion.", "At a charge of −1, it has 1 Sb at 1.86 Å and 1 Ag at 2.21 Å, where F had 1 Sb at 1.90 Å, and lies 0.4 Å off the site, and one Ag atom has moved 0.8 Å towards the defect's site. At a charge of 0 the defect has the localised hole. 54% of its orbital is on one Ag, with 22% on one O and 15% on another Ag nearby. The first Ag's bond to O, of 2.35 Å, shortens by 0.21 Å, and its 3 bonds to F, of 2.47 to 2.50 Å, change by between −0.07 and +0.04 Å. Farther out, one Ag at 7.78 Å moves most, by 0.40 Å.", "At a charge of 0 the defect can capture an electron from the conduction-band bottom, which frees 1.39 eV. The atoms then move, by 7.2 amu^½ Å in mass-weighted distance, and give 0.89 eV to phonons, so the emission peaks at 0.51 eV. Of that relaxation, 0.54 eV is the correction for the cell's size, mostly for the ions' polarisation beyond it. The motion and its forces are only those within the cell. By the forces that set off that motion, the phonons' mean energy is 55 meV, and so the Huang–Rhys factor is 16. That makes the band 0.52 eV wide at half its height in the cold, and 0.58 eV at 300 K. The two states' parabolas cross 0.07 eV up, which is the classical barrier to capture without light. Any error in HSE06's gap passes into these energies. Stiff modes rule the phonons' mean energy, and far softer ones the atoms' motion, so that Huang–Rhys factor can't be trusted. By these energies so much of what the capture frees goes to phonons that it would hardly give light, so its peak and width are only for information. The electron is taken from its band's edge, though by this method it first traps itself in this crystal, by 0.32 eV, which would lower the zero-phonon line by as much. In our tests in GaN, this method's emission peaks were 0.15 to 0.9 eV too low.", "By this method a hole also traps itself in the perfect crystal, by 0.94 eV, so no more than the rest of its depth binds it to the defect.", "F₂ and O₂ are taken as no richer than at 1000 K and 1 bar, and all else is at 0 K. With the Fermi level less than 0.29 eV below the conduction-band bottom its energy is below zero, so it would form until it had pushed the Fermi level back.", "Only the nearest neighbours are listed, so longer bonds may be left out. HSE06 often makes so wide a gap too narrow, by a few tenths of an eV or, in the widest, by over 2 eV, so levels may lie further from one edge or both than is given, and one just inside the true gap may be missed. The edges' error also passes into the formation energies of charged states, and of those with a shallow or localised carrier.", "The remaining notes are on the crystal's structure and ground state.", "Learned potentials relaxed some other structures of this formula and put them higher, and DFT didn't calculate them, so one may still be lower.", "The ground state's band edges weren't searched for again with spin–orbit coupling, so its gap with that may be too wide."]}, "run_times": {"this_property": ["Our DFT code, r²SCAN single point (32 atoms, 5×5×5 k-mesh): 13 s on 16 vCPUs (Intel Xeon).", "Our DFT code, HSE06 single point (32 atoms, 3×3×3 k-mesh): 46 s on 16 vCPUs (Intel Xeon).", "Our DFT code, r²SCAN single point with band energies (32 atoms, 4×4×4 k-mesh, bands at 4 k-points): 21 s on 4 vCPUs (Intel Xeon).", "Our DFT code, r²SCAN DFPT Γ-point phonons, permittivity and Born charges with their ground state (32 atoms, 32 k-points, further k-points of its own for the field's response): 2.2 min on 16 vCPUs (AMD EPYC).", "pydefect, finite-size charge corrections, 15 runs: 1 to 5 s each on 4 vCPUs (AMD EPYC), summing to 42 s.", "Our DFT code, r²SCAN single point, 5 runs (64 atoms, 1 k-point): from 30 s (charged cell) to 62 s (spin-polarised) on 4 vCPUs (Intel Xeon), summing to 3.6 min.", "Our DFT code, r²SCAN single point with band energies (32 atoms, 4×4×4 k-mesh, bands at 12 k-points): 26 s on 4 vCPUs (Intel Xeon).", "Its runs, timed or not, include those on the perfect crystal, and any on an element, but not those behind its hull of competing phases."]}}